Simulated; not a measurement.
{"formula": "C6H12N2O7P2", "space_group": "P-1", "property": "effective masses", "method": {"name": "r²SCAN+rVV10 without spin–orbit coupling or phonons, as the bare bands' conductivity masses, averaged over each edge's carriers at 300 K", "program": "The DFT code and BoltzTraP2 26.3.1"}, "notes": ["A carrier's mass is the harmonic mean over directions.", "The distance to the next band is the least at one k-point, among the states within 0.1 eV of the edge.", "A density-of-states mass gives the effective density of states at 300 K, and can lie under the conductivity mass where a band isn't parabolic.", "Values are capped at 50 mₑ. A heavier mass is only rough, and the interpolation's noise can make it far too light.", "Coordinates of k are in the reciprocal axes of the conventional cell.", "The remaining notes are on the crystal's structure and ground state.", "In a crystal of molecules, the gap in r²SCAN+rVV10 was typically 35 to 45% narrower than by G₀W₀ in our tests."], "values": {"electron_mass_mₑ": 14, "electron_masses_by_direction_mₑ": {"at 5° from [1−10]": 6.5, "at 5° from [110]": 16, "normal to the ab plane": "over 50"}, "electron_density_of_states_mass_mₑ": 9.6, "effective_density_of_conduction_states_at_300_K_per_cm3": 7.4e+20, "conduction_bottom_at": "zone-boundary point k = (0, 0.5, 0)", "distance_to_the_next_conduction_band_eV": 0.06, "hole_mass_mₑ": 10, "hole_masses_by_direction_mₑ": {"at 2° from [1−10]": 5.4, "at 6° from [110]": 12, "at 6° from the normal to the ab plane": 36}, "hole_density_of_states_mass_mₑ": 7.5, "effective_density_of_valence_states_at_300_K_per_cm3": 5.2e+20, "valence_top_at": "zone-boundary point k = (0.5, 0.5, 0.5)", "distance_to_the_next_valence_band_eV": 0.08}, "structure": {"cell": {"a": 7.198, "b": 7.14, "c": 11.439, "alpha": 81.08, "beta": 85.94, "gamma": 64.3}, "sites": [["C", "2i", 0.03, 0.2312, 0.388], ["C", "2i", 0.0904, 0.27, 0.2723], ["C", "2i", 0.1434, 0.2302, 0.4815], ["C", "2i", 0.2626, 0.3103, 0.2504], ["C", "2i", 0.3193, 0.2644, 0.4592], ["C", "2i", 0.3787, 0.3048, 0.3435], ["H", "2i", 0.0363, 0.2681, 0.0928], ["H", "2i", 0.0221, 0.8936, 0.8069], ["H", "2i", 0.1045, 0.801, 0.5958], ["H", "2i", 0.0949, 0.2023, 0.5718], ["H", "2i", 0.1775, 0.6313, 0.8282], ["H", "2i", 0.1907, 0.4788, 0.085], ["H", "2i", 0.2418, 0.7749, 0.2928], ["H", "2i", 0.3105, 0.9336, 0.9916], ["H", "2i", 0.3733, 0.2253, 0.0883], ["H", "2i", 0.4104, 0.2601, 0.5319], ["H", "2i", 0.4338, 0.4127, 0.127], ["H", "2i", 0.5128, 0.3359, 0.3243], ["P", "2i", 0.1338, 0.1656, 0.8456], ["P", "2i", 0.4939, 0.2454, 0.8096], ["O", "2i", 0.0107, 0.8435, 0.239], ["O", "2i", 0.0507, 0.3194, 0.9334], ["O", "2i", 0.2565, 0.9369, 0.9098], ["O", "2i", 0.3018, 0.2204, 0.7628], ["O", "2i", 0.3851, 0.9455, 0.1039], ["O", "2i", 0.3841, 0.7533, 0.3098], ["O", "2i", 0.4172, 0.4518, 0.8571], ["N", "2i", 0.0231, 0.7456, 0.8227], ["N", "2i", 0.3203, 0.3585, 0.129]], "relaxed_in": "r²SCAN+rVV10", "starting_structure": "a measured one from the Crystallography Open Database"}, "ground_state": {"method": "r²SCAN+rVV10", "program": "dft", "energy_above_hull_meV_per_atom": 100, "magnetic_order": "none"}, "notes_on_the_results": {"notes": ["Electrons, whose edge lies at the zone-boundary point k = (0, 0.5, 0): 6.51 mₑ at 5° from [1−10], 15.9 at 5° from [110] and 450 normal to the ab plane, with a harmonic mean of 13.7. Their density-of-states mass, with all bands and valleys, is 9.55 mₑ. At the edge's own wavevector, the next band lies 0.07 eV higher. Among the states within 0.1 eV of the edge, that vertical distance falls to about 0.06 eV."], "on_the_method": {"known_error": "We have no test on crystals of molecules or on bands as narrow as its electrons' and holes', whose masses depend strongly on the functional, and whose real carriers often hop as small polarons."}}, "run_times": {"this_property": ["r²SCAN+rVV10 single point with band energies, 5 runs (58 atoms, 18 k-points): from 13 s (bands at 1 k-point) to 2.6 min (bands at 320 k-points) on 16 vCPUs (Intel Xeon), summing to 6.0 min.", "BoltzTraP2, band interpolation and Boltzmann transport (58 atoms, 8 bands, 322 irreducible k-points): 4 s on 4 vCPUs (AMD EPYC).", "Together these used 97 vCPU-minutes."]}}